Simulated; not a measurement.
{"formula": "Ti2PtAuAl2", "space_group": "P-6m2", "property": "a calculation that gave no result", "of": {"calculation": "magnetocrystalline anisotropy", "settings": {"functional": "r2SCAN", "self-consistent": false}}, "method": {"name": "magnetocrystalline anisotropy, for the crystal as relaxed in r²SCAN", "program": "dft"}, "notes": ["The remaining notes are on the crystal's structure and ground state.", "r²SCAN can give a metal moments that are too large, or that the real one lacks, and can choose the wrong order."], "structure": {"cell": {"a": 4.394, "c": 5.697}, "sites": [["Ti", "2g", 0, 0, 0.2403], ["Pt", "1c", "1/3", "2/3", 0], ["Au", "1f", "2/3", "1/3", 0.5], ["Al", "1d", "1/3", "2/3", 0.5], ["Al", "1e", "2/3", "1/3", 0]], "relaxed_in": "r²SCAN", "starting_structure": "a calculated one from the Open Quantum Materials Database"}, "ground_state": {"method": "r²SCAN", "program": "dft", "energy_above_hull_meV_per_atom": 0, "magnetic_order": "ferromagnetic"}, "notes_on_the_results": {"notes": ["The anisotropy is not settled, since the spins' response to spin–orbit coupling could not be solved."]}, "run_times": {"this_calculation": ["r²SCAN single point with force-theorem magnetic anisotropy, stopped by an error (6 atoms, 567 k-points, spin-polarised): 17 s on 16 vCPUs (AMD EPYC)."]}}